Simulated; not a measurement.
{"formula": "Y2Cu2Sb", "space_group": "P4/mbm", "property": "electric field gradients and quadrupole couplings", "method": {"name": "r²SCAN", "program": "dft", "known_error": "In our tests on 74 crystals, 83 quadrupole couplings of various elements lay typically 10% from the measured ones, and within 25% four times in five, though small ones can be far off."}, "notes": ["The gradients are for atoms at rest. Vzz is the tensor's principal value of largest size. A coupling is the size of eQVzz/h, for the isotope's tabulated quadrupole moment Q (Stone, IAEA, INDC(NDS)-0833, 2021).", "Spin–orbit coupling is left out, which can move the gradients at and beside Sb. In our tests it moved some heavy elements' by next to nothing, and Bi's in Bi₂Se₃ by over half."], "caution": "Some of these results are doubtful; see the notes after them.", "structure": {"cell": {"a": 7.189, "c": 4.083}, "sites": [["Y", "4g", 0.1716, 0.6716, 0], ["Cu", "4h", 0.3804, 0.8804, 0.5], ["Sb", "2b", 0, 0, 0.5]], "relaxed_in": "r²SCAN", "starting_structure": "a calculated one from the Alexandria database"}, "values": {"sites": {"Y": {"Vzz_1e21_V_per_m2": -8.78, "asymmetry": 0.2}, "Cu": {"Vzz_1e21_V_per_m2": 2.38, "asymmetry": 0.63, "Vzz_axis": "at right angles to c", "isotope": "63Cu", "quadrupole_coupling_size_MHz": 12.6, "highest_NQR_line_MHz": 6.73}, "Sb": {"Vzz_1e21_V_per_m2": -17.2, "asymmetry": 0.0, "isotope": "121Sb", "quadrupole_coupling_size_MHz": 226, "highest_NQR_line_MHz": 67.9}}}, "ground_state": {"method": "r²SCAN", "program": "dft", "energy_above_hull_meV_per_atom": 125, "magnetic_order": "none"}, "notes_on_the_results": {"notes": ["By Löwdin's projections, Cu's d orbitals hold 9.72 electrons, and dxy + dx²−y² − (dxz + dyz)/2 − dz² is −0.02, with z along the axis of Vzz. These counts move charge from anions to cations, so they compare only between sites with like neighbours, and to about 0.03 electron. A positive imbalance makes Vzz more positive, but uneven p orbitals, which aren't counted, often outweigh it.", "At Y and Sb, a coarser mesh of k-points may change the gradient by up to a quarter, or by 0.04 × 10²¹ V/m² where it is small."]}, "run_times": {"this_property": ["r²SCAN single point with electric field gradients (10 atoms, 1,792 k-points): 13 s on 16 vCPUs (Intel Xeon).", "r²SCAN single point with electric field gradients (10 atoms, 882 k-points): 49 s on 4 vCPUs (Intel Xeon).", "r²SCAN single point (10 atoms, 400 k-points): 41 s on 4 vCPUs (Intel Xeon).", "Together these used 9.5 vCPU-minutes."]}}